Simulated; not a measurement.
{"formula": "SrSc2Ir9", "space_group": "R-3m", "property": "Mössbauer parameters", "of": {"nucleus": "193Ir"}, "method": {"name": "r²SCAN", "program": "dft", "known_error": "These runs use's own PAW data, which differ from the ground state's."}, "notes": ["Spin–orbit coupling is left out, which can move the gradients at and beside Ir. In our tests it moved some heavy elements' by next to nothing, and Bi's in Bi₂Se₃ by over half."], "structure": {"cell": {"a": 5.264, "c": 25.651}, "sites": [["Sr", "3a", 0, 0, 0], ["Sc", "6c", 0, 0, 0.139], ["Ir", "3b", 0, 0, 0.5], ["Ir", "6c", 0, 0, 0.3344], ["Ir", "18h", 0.1646, 0.8354, 0.2486]], "relaxed_in": "r²SCAN", "starting_structure": "a calculated one from the Alexandria database"}, "values": {"sites": {"Ir1": {"isomer_shift_mm_per_s": 1.05, "quadrupole_splitting_mm_per_s": -3.45, "Vzz_1e21_V_per_m2": -22.4, "asymmetry": 0, "Vzz_axis": "along c"}, "Ir2": {"isomer_shift_mm_per_s": 0.22, "quadrupole_splitting_mm_per_s": -2.39, "Vzz_1e21_V_per_m2": -15.5, "asymmetry": 0, "Vzz_axis": "along c"}, "Ir3": {"isomer_shift_mm_per_s": 1.14, "quadrupole_splitting_mm_per_s": -2.74, "Vzz_1e21_V_per_m2": -17.4, "asymmetry": 0.33, "Vzz_axis": "at 34° to its shortest bond (to Ir)"}}, "mean_isomer_shift_mm_per_s": 0.93}, "ground_state": {"method": "r²SCAN", "program": "dft", "energy_above_hull_meV_per_atom": 97, "magnetic_order": "none"}, "notes_on_the_results": {"notes": ["The parameters are for atoms at rest. Velocities are for the γ ray of 73 keV. The splitting has the sign of eQVzz, for the ground level's tabulated quadrupole moment Q of +751 mb (Stone, IAEA, INDC(NDS)-0833, 2021). A site's number counts its element's sites in the structure's order.", "By Löwdin's projections in the DFT code, Ir1's d orbitals hold 7.94 electrons, and dxy + dx²−y² − (dxz + dyz)/2 − dz² is +0.21, with z along the axis of Vzz; Ir2's d orbitals hold 7.97 electrons, and dxy + dx²−y² − (dxz + dyz)/2 − dz² is +0.36, with z along the axis of Vzz; Ir3's d orbitals hold 7.93 electrons, and dxy + dx²−y² − (dxz + dyz)/2 − dz² is +0.22, with z along the axis of Vzz. These counts move charge from anions to cations, so they compare only between sites with like neighbours, and to about 0.03 electron. A positive imbalance makes Vzz more positive, but uneven p orbitals, which aren't counted, often outweigh it.", "The isomer shift is against Ir metal, from the density at the nucleus by a straight line that is fitted to the measured shifts of 7 sites. So few sites make the known error itself unsure, and five of them are complex ions, which we calculated in salts of our own choice."]}, "run_times": {"this_property": ["r²SCAN single point with electric field gradients (12 atoms, 864 k-points): 2.0 min on 4 vCPUs (Intel Xeon).", "r²SCAN single point with electric field gradients on a coarser k-mesh as a check (12 atoms, 500 k-points): 28 s on 4 vCPUs (Intel Xeon).", "r²SCAN single point (12 atoms, 500 k-points): 71 s on 4 vCPUs (Intel Xeon).", "Together these used 15 vCPU-minutes."]}}